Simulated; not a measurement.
{"material": "amorphous Si₁₀Se₉₀", "family": "infrared chalcogenide glasses", "design": {"base": "Se", "second": "Si", "second_percent": 10, "third": null, "third_percent": 0, "fourth": null, "fourth_percent": 0}, "nominal_atomic_percent": {"Se": 90.0, "Si": 10.0}, "method": "One cell of this glass, which learned potentials quenched from the melt and DFT then relaxed. One cell's values scatter about the glass's. The melts were cooled under a load, which was chosen to bring six trial glasses near their measured densities. So fast a quench leaves more disorder than a real glass has, and the composition may really crystallise or unmix. VASP then calculated the cells in r²SCAN+rVV10 at one k-point, without spin. A cell counts as relaxed if no force is over 0.15 eV/Å. A learned potential proposes how the ions follow a strain or a field, and directions in which it slides are pinned. That can leave one cell's modulus a fifth too high. The moduli are Voigt's averages, an upper bound. Neighbours are counted within 0.4 Å of the sum of their covalent radii but not across four-membered rings, and their means are over the atoms. The mean bond length averages each kind of bond's median. The formation energy is from the elements' crystals and molecules, whose runs had their own cutoff and k-meshes, with no correction. The electrons' responses are plain r²SCAN's. The spectrum is of independent electrons on a finer mesh, with the empty bands raised by HSE06's shift. Tauc's line is fitted where α is 100,000 to 400,000 per cm. The index is at 1550 nm, from that spectrum alone. The index leaves out the defects' absorption, below the Tauc gap or under 0.25 eV in r²SCAN. A nearly gapless cell's index can be a fifth from the others'.", "check_against_measurements": {"summary": "Against measurements on chalcogenide films and glasses, this method's mean error, and its root-mean-square error in a change, were: density 3% low and 4% (32 cases, and 1 with no value); Young's modulus 14% low and 20% (32 cases); index 7% high and 11% (18 cases); dielectric constant κ 4% high and 24% (8 cases, and 2 with no value); Tauc gap 22% low and 29% (27 cases). Over amorphous materials of all sorts, they were 1% high and 2% for 50 bond lengths, and 1% high and 13% for 53 coordination numbers. Between like materials the Tauc gap did no better than predicting no change. There were too few cases to judge dielectric constant κ. No formation energy or thermal conductivity was compared.", "properties": {"density": {"bar": "met", "least_change_taken_as_resolved": "10%"}, "Young's modulus": {"bar": "missed, with an error in a change of 20%, against a bar of 13% and 44% for predicting no change", "least_change_taken_as_resolved": "22%"}, "refractive index": {"bar": "missed, with an error in a change of 11%, against a bar of 3.5% and 22% for predicting no change", "least_change_taken_as_resolved": "13%"}, "mean bond length": {"bar": "missed, with an error in a change of 2.7% among films, against a bar of 2% and 22% for predicting no change", "least_change_taken_as_resolved": "4%"}, "mean coordination number": {"bar": "missed, with an error in a change of 13% (15% among films), against a bar of 10% and 69% for predicting no change", "least_change_taken_as_resolved": "17%"}}, "failed": {"Tauc gap, between like materials": "an error in a change of 29%, against a bar of 9% and 24% for predicting no change"}}, "atoms_in_the_cell": {"Se": 90, "Si": 10}, "density_g_per_cm3": 3.937, "youngs_modulus_gpa": 11.973, "mean_coordination": 2.2, "mean_bond_length_angstrom": 2.334, "formation_energy_ev_per_atom": -0.059, "static_dielectric_constant": 7.348, "refractive_index": 2.463, "bulk_modulus_gpa": 9.561, "shear_modulus_gpa": 4.636, "electronic_dielectric_constant": 6.118, "hse06_gap_between_levels_at_gamma_ev": 1.822, "failures": [], "structure_from_the_learned_potential": {"cubic_cell_side_angstrom": 14.493, "positions_angstrom": {"Se": [[3.917, 6.104, 12.566], [8.585, 7.899, 4.446], [5.46, 7.183, 14.008], [1.797, 6.078, 1.612], [5.931, 11.083, 0.668], [2.547, 8.708, 9.29], [10.082, 0.483, 12.046], [10.547, 0.347, 14.36], [5.325, 2.939, 6.564], [9.426, 9.197, 10.125], [3.898, 13.1, 6.555], [7.964, 2.495, 3.106], [5.152, 12.663, 10.167], [6.462, 1.538, 12.335], [12.294, 3.285, 11.027], [14.087, 2.752, 6.189], [1.458, 1.584, 5.389], [10.709, 11.224, 13.01], [1.088, 10.332, 5.552], [6.694, 2.819, 10.38], [12.233, 8.075, 12.548], [0.588, 5.665, 10.828], [7.146, 12.482, 4.163], [12.629, 9.824, 1.299], [3.698, 10.075, 12.246], [5.311, 6.232, 5.276], [13.17, 2.794, 0.575], [1.479, 7.598, 3.355], [7.581, 2.675, 6.64], [1.526, 1.755, 12.859], [10.848, 2.575, 0.509], [7.887, 14.221, 11.903], [6.15, 8.215, 10.459], [2.987, 2.789, 11.282], [7.18, 11.684, 9.629], [3.243, 13.399, 13.533], [13.737, 13.192, 11.174], [5.688, 3.836, 0.545], [7.374, 4.941, 11.213], [14.1, 13.455, 0.434], [9.465, 8.074, 0.544], [2.118, 3.065, 0.183], [10.45, 13.552, 3.235], [2.403, 12.434, 8.127], [13.641, 4.727, 12.359], [0.272, 7.062, 0.068], [4.685, 2.662, 4.201], [2.603, 3.532, 4.589], [10.944, 3.84, 6.076], [6.662, 9.113, 3.673], [5.254, 7.316, 3.18], [13.824, 1.957, 9.871], [11.525, 10.205, 9.522], [14.376, 11.011, 11.865], [13.498, 13.312, 4.216], [11.123, 6.416, 1.074], [5.091, 0.382, 9.105], [2.246, 14.3, 2.561], [8.294, 13.613, 2.395], [7.168, 10.798, 7.406], [13.789, 2.129, 2.752], [3.859, 11.457, 4.702], [4.957, 12.888, 3.265], [0.496, 13.866, 7.678], [9.964, 0.773, 8.356], [14.263, 11.059, 3.821], [13.681, 7.048, 3.701], [9.908, 5.729, 9.023], [9.119, 11.919, 6.63], [2.936, 1.144, 9.602], [7.908, 0.391, 7.412], [13.334, 12.792, 8.889], [4.051, 2.189, 1.181], [4.26, 5.176, 9.093], [4.928, 8.071, 6.713], [11.447, 14.408, 6.701], [10.221, 9.474, 3.977], [2.261, 10.762, 1.152], [7.244, 10.327, 13.297], [0.271, 3.478, 8.306], [13.613, 7.243, 9.71], [8.996, 7.784, 8.338], [13.924, 9.491, 7.123], [7.555, 2.496, 0.769], [10.74, 10.325, 6.113], [8.393, 4.768, 3.565], [10.765, 0.934, 4.706], [11.735, 5.46, 7.604], [1.551, 6.298, 6.905], [10.703, 4.87, 3.966]], "Si": [[3.405, 7.027, 8.022], [14.463, 14.452, 2.47], [11.155, 9.306, 14.142], [12.269, 10.173, 11.679], [5.427, 6.075, 10.844], [0.669, 7.95, 8.212], [13.058, 7.599, 1.576], [3.884, 11.3, 14.141], [1.818, 12.961, 0.757], [5.62, 8.926, 12.552]]}}, "structure_relaxed_by_dft": {"cubic_cell_side_angstrom": 14.606, "positions_angstrom": {"Se": [[3.931, 6.29, 12.62], [8.594, 7.906, 4.485], [5.428, 7.361, 14.11], [1.772, 5.968, 1.687], [6.002, 11.055, 0.687], [2.464, 8.811, 9.429], [10.072, 0.789, 12.562], [10.548, 0.238, 0.21], [5.458, 2.941, 6.559], [9.498, 9.183, 10.137], [3.925, 13.205, 6.574], [7.876, 2.537, 2.962], [5.348, 12.881, 10.146], [6.34, 1.618, 12.382], [12.305, 3.355, 10.905], [14.254, 2.804, 6.209], [1.538, 1.602, 5.504], [10.858, 11.3, 13.091], [1.125, 10.414, 5.634], [6.692, 2.94, 10.457], [12.41, 8.156, 12.62], [0.505, 5.711, 10.905], [7.215, 12.216, 4.204], [12.817, 9.883, 1.285], [3.806, 10.296, 12.301], [5.463, 6.277, 5.659], [13.09, 2.764, 0.893], [1.557, 7.534, 3.39], [7.696, 2.598, 6.702], [1.555, 1.683, 12.804], [10.832, 2.306, 1.297], [7.953, 14.536, 12.119], [6.253, 8.345, 10.55], [2.965, 2.82, 11.24], [7.368, 11.846, 9.677], [3.44, 13.614, 13.783], [13.634, 13.276, 11.146], [5.479, 3.981, 0.543], [7.398, 5.048, 11.32], [14.375, 13.71, 0.508], [9.672, 8.145, 0.57], [1.889, 3.066, 0.019], [10.537, 13.486, 3.39], [2.395, 12.678, 8.171], [13.625, 4.724, 12.349], [0.332, 7.031, 0.117], [4.741, 2.861, 4.192], [2.684, 3.622, 4.862], [11.076, 3.857, 5.923], [6.614, 8.992, 3.631], [5.329, 7.043, 3.424], [13.888, 2.012, 9.862], [11.581, 10.253, 9.546], [14.442, 11.16, 11.802], [13.677, 13.347, 4.28], [11.328, 6.46, 0.948], [5.281, 0.487, 9.095], [2.377, 14.318, 2.756], [8.425, 13.315, 2.445], [7.33, 10.951, 7.46], [14.133, 2.153, 2.92], [3.964, 11.423, 4.871], [5.042, 12.642, 3.24], [0.48, 14.139, 7.823], [9.941, 0.596, 8.424], [14.448, 11.116, 3.858], [13.835, 7.178, 3.754], [9.883, 5.72, 8.862], [9.251, 12.011, 6.513], [3.084, 1.25, 9.517], [7.964, 0.25, 7.336], [13.371, 12.937, 8.833], [3.808, 2.41, 1.218], [4.314, 5.339, 9.161], [4.92, 8.274, 6.822], [11.563, 0.051, 6.698], [10.269, 9.433, 3.976], [2.321, 10.879, 1.103], [7.346, 10.448, 13.393], [0.272, 3.553, 8.342], [13.655, 7.258, 9.716], [9.041, 7.839, 8.3], [14.019, 9.587, 7.16], [7.351, 2.625, 0.645], [10.802, 10.308, 6.101], [8.363, 4.788, 3.501], [10.775, 0.896, 4.683], [11.757, 5.482, 7.468], [1.604, 6.424, 6.985], [10.697, 4.881, 3.829]], "Si": [[3.425, 7.199, 8.134], [0.116, 14.559, 2.612], [11.337, 9.379, 14.224], [12.359, 10.235, 11.697], [5.476, 6.215, 10.933], [0.633, 8.039, 8.281], [13.234, 7.655, 1.591], [3.978, 11.443, 14.248], [1.964, 13.122, 0.849], [5.697, 9.083, 12.636]]}}, "run_times": ["melt and quench on a learned NEP in LAMMPS, and an anneal on PET-MAD-S 1.6, 6 runs (100 atoms): 737 to 1,144 s each on 4 vCPUs (AMD EPYC, Intel Xeon).", "r²SCAN+rVV10 relaxation in VASP, 6 runs (100 atoms): 300 to 2,582 s each on 16 vCPUs (AMD EPYC, Intel Xeon).", "r²SCAN response to a field in VASP, 4 runs (100 atoms): 976 to 1,307 s each on 16 vCPUs (Intel Xeon).", "r²SCAN+rVV10 force constants in VASP, 4 runs (100 atoms): 423 to 689 s each on 16 vCPUs (AMD EPYC, Intel Xeon).", "r²SCAN+rVV10 elastic constants in VASP, with no result: 985 s on 16 vCPUs (Intel Xeon).", "HSE06 levels in VASP, 4 runs (100 atoms): 182 to 258 s each on 16 vCPUs (AMD EPYC).", "r²SCAN optical spectrum in VASP, 4 runs (100 atoms): 387 to 825 s each on 16 vCPUs (AMD EPYC, Intel Xeon).", "r²SCAN+rVV10 elastic constants in VASP, 5 runs (100 atoms): 730 to 1,579 s each on 16 vCPUs (AMD EPYC, Intel Xeon)."]}